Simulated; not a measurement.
{"formula": "SrAg2TeO6", "space_group": "P2_1/c", "property": "refractive index and optical absorption", "method": {"name": "r²SCAN by independent particles, moved to HSE06's gap, without excitons, local fields, phonons or spin–orbit coupling", "program": "dft", "known_error": "We have no test on magnets, and in our tests on 54 other crystals with direct gaps over 1.2 eV, it missed the refractive index measured below the gap by 3% on average."}, "notes": ["The onsets share the error of HSE06's gap. We have no test on such magnets, and in our tests on 44 magnetic insulators of 3d metals HSE06 missed the measured gap by 0.7 eV on average.", "The remaining notes are on the crystal's structure and ground state.", "r²SCAN can choose the wrong magnetic order, or give one to a crystal that really has none."], "caution": "Some of these results are doubtful; see the notes after them.", "values": {"refractive_index_at_long_wavelengths": 2.92, "electronic_permittivity": 9.07, "refractive_index_at_589_nm": 2.28, "refractive_index_at_589_nm_by_polarisation": {"at 29° from a": 2.74, "along b": 2.18, "at 60° from c": 1.92}, "birefringence_at_long_wavelengths": 1.741, "birefringence_at_589_nm": 0.819, "abbe_number": null, "onset_of_direct_absorption_at_1_per_μm_eV": 1.74, "onset_above_band_gap_eV": 0.06, "onset_of_direct_absorption_at_10_per_μm_eV": 1.75, "direct_absorption_at_589_nm_per_μm": 70, "efficiency_of_an_ideal_solar_cell_0.5_μm_thick_by_direct_absorption_percent": 27.2}, "structure": {"cell": {"a": 5.429, "b": 6.001, "c": 9.738, "beta": 120.94}, "sites": [["Ag", "4e", 0.225, 0.0715, 0.7134], ["Sr", "2a", 0, 0, 0], ["Te", "2d", 0.5, 0, 0.5], ["O", "4e", 0.1512, 0.1036, 0.2977], ["O", "4e", 0.2702, 0.6681, 0.0561], ["O", "4e", 0.452, 0.2488, 0.6091]], "relaxed_in": "r²SCAN", "starting_structure": "a calculated one from the Alexandria database"}, "ground_state": {"method": "r²SCAN", "program": "dft", "energy_above_hull_meV_per_atom": 76, "magnetic_order": "antiferromagnetic"}, "notes_on_the_results": {"notes": ["Every transition is moved up by 1.26 eV, which makes the least direct gap 1.74 eV, as in HSE06. The band gap in HSE06 is 1.67 eV, and without phonons nothing is absorbed between the two.", "The transition across r²SCAN's least direct gap is weak: its Kane energy 2|p|²/m is 0.10 eV, as a mean over polarisations. No transition at that point up to 3.0 eV higher has a mean Kane energy of 1 eV. But absorption is strong just above that gap, so the transition across the least direct gap doesn't describe the edge.", "The polarisations' onsets lie close together: their spread, from where one reaches 1 per μm to where all do, is 0.01 eV.", "Up to 9 eV, the mean ε₂, smoothed by 0.1 eV, has peaks of 32 at 1.9 eV and 1.9 at 5.4 eV.", "Light of 589 nm lies above the direct gap, so the index there is the real part of a complex one, which we haven't tested and which can change fast with the wavelength. The mean index doesn't rise from 656 nm to 486, where it is 4.30 and 1.67, so it has no Abbe number.", "The mean indices, the absorption, its onsets and the efficiency are from n and k averaged over the three principal polarisations, whose permittivities are the eigenvalues of the complex tensor. The electronic permittivity is the mean of those eigenvalues in the static limit, and so needn't be the mean index squared. At 589 nm the three polarisations have indices of 1.92, 2.18 and 2.74, and coefficients 4πk/λ of 9.3, 63 and 138 per μm. Where the polarisations differ much, a real film or powder can be far from their mean, depending on its grains' size and orientation. Strong transitions at lower photon energies push at least one polarisation's ε₁ near or below zero there. Local fields and those transitions' lifetimes would move and weaken that resonance, so the values at this wavelength are only rough.", "Sunlight (AM1.5G) offers 23.3 mA/cm² above the band gap of 1.67 eV, of which a film 500 nm thick on a mirror, with no reflection at its front, absorbs 21.5 by direct transitions. With only the radiative loss of a perfect absorber with that gap, a film's efficiency would be 27.2%. That is as uncertain as the absorption near the edge.", "The shift exceeds the gap that it corrects, so the strength of the absorption near the edge is uncertain. Where that absorption is strong, the index is uncertain too, even at long wavelengths. In a magnet one shift for all transitions is crude, and those within an ion's own shell, which colour many such crystals, are missing. If p, d or f levels of Te form a band edge, spin–orbit coupling mixes them, which can brighten a weak or forbidden transition, though not one that parity forbids.", "The remaining notes are on the crystal's structure and ground state.", "In r²SCAN, a gap as narrow as this crystal's is often half the real one, or less."]}, "run_times": {"this_property": ["HSE06 single point with band energies (40 atoms, 18 k-points, bands at 12 k-points, spin-polarised): 68 s on 32 vCPUs (AMD EPYC).", "r²SCAN single point with independent-particle optics (40 atoms, 72 k-points, 338 bands, k·p interpolation between the k-points, spin-polarised): 3.1 min on 16 vCPUs (AMD EPYC).", "r²SCAN single point with independent-particle optics (40 atoms, 72 k-points, 1 k-point for the optics, 66 empty bands, spin-polarised): 1.8 min on 16 vCPUs (AMD EPYC).", "Together these used 1.9 vCPU-hours."]}}